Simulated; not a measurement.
{"series": "Ions by the loss of NEt2 from Si(NEt2)X, in the gas", "what_changes": "the ligand X", "about": "These values are gathered from the members' own records, and the series may have further members that aren't given here. A pair of members is compared in the methods that have both. The methods disagree on it if two put it in opposite orders, each by more than any stated margin, and it's otherwise too close to tell if one is within that margin. Signs are counted likewise. A percentage is null where the mean size is within the margin. Agreement between methods doesn't show that they're right.", "quantities": [{"quantity": "the threshold at 0 K of dissociative attachment, with the electron on what is lost, in eV", "methods_and_checks": ["A threshold is the least energy that an electron has to bring for the parts at rest, with no barrier or resonance calculated, and a negative one means that the step gives out energy. Single points in PySCF, in a triple-zeta basis with diffuse functions (quadruple zeta for CCSD(T)), on ωB97X-D3(BJ) structures, with a shared spin–orbit shift and, unless the value is vertical, zero-point energy. A member may never have been made. Each ion has the lowest form that any start reached. Other isomers weren't searched for, and may lie lower. Thresholds of attachment aren't checked against measurements."], "members": [{"member": "e⁻ + SiH(NEt2) → SiH + NEt2⁻ (X = H)", "ωB97M-V": 3.39, "PBE0-D3(BJ)": 3.31, "r²SCAN-D4": 3.2, "B2GP-PLYP-D3(BJ)": 3.37, "CCSD(T)": 3.35}, {"member": "e⁻ + SiMe(NEt2) → SiMe + NEt2⁻ (X = Me)", "ωB97M-V": 3.35, "PBE0-D3(BJ)": 3.24, "r²SCAN-D4": 3.12, "B2GP-PLYP-D3(BJ)": 3.32, "CCSD(T)": 3.31}, {"member": "e⁻ + Si(NEt2)2 → Si(NEt2) + NEt2⁻ (X = NEt2, diethylamido)", "ωB97M-V": 2.87, "PBE0-D3(BJ)": 2.72, "r²SCAN-D4": 2.58, "B2GP-PLYP-D3(BJ)": 2.8}], "agreement": {"margin": 0.05, "all methods": {"on_each_member's_sign": {"agree": 3, "disagree": 0}, "on_each_pair's_order": {"agree": 2, "disagree": 0, "too_close_to_tell": 1}}, "PBE0-D3(BJ) against ωB97M-V": {"on_each_member's_sign": {"agree": 3, "disagree": 0}, "on_each_pair's_order": {"agree": 2, "disagree": 0, "too_close_to_tell": 1}, "mean_difference": -0.113, "mean_absolute_difference_as_percent_of_the_mean_size": 3.5, "mean_absolute_difference_in_changes_between_members_as_percent_of_their_mean_size": 13.5}, "r²SCAN-D4 against ωB97M-V": {"on_each_member's_sign": {"agree": 3, "disagree": 0}, "on_each_pair's_order": {"agree": 2, "disagree": 0, "too_close_to_tell": 1}, "mean_difference": -0.237, "mean_absolute_difference_as_percent_of_the_mean_size": 7.4, "mean_absolute_difference_in_changes_between_members_as_percent_of_their_mean_size": 19.2}, "B2GP-PLYP-D3(BJ) against ωB97M-V": {"on_each_member's_sign": {"agree": 3, "disagree": 0}, "on_each_pair's_order": {"agree": 2, "disagree": 0, "too_close_to_tell": 1}, "mean_difference": -0.04, "mean_absolute_difference_as_percent_of_the_mean_size": 1.2, "mean_absolute_difference_in_changes_between_members_as_percent_of_their_mean_size": 9.6}, "CCSD(T) against ωB97M-V": {"on_each_member's_sign": {"agree": 2, "disagree": 0}, "on_each_pair's_order": {"agree": 0, "disagree": 0, "too_close_to_tell": 1}, "mean_difference": -0.04, "mean_absolute_difference_as_percent_of_the_mean_size": 1.2, "mean_absolute_difference_in_changes_between_members_as_percent_of_their_mean_size": null}}}, {"quantity": "the threshold at 0 K of dissociative ionisation, in eV", "methods_and_checks": ["A threshold is the least energy that an electron has to bring for the parts at rest, with no barrier or resonance calculated, and a negative one means that the step gives out energy. Single points in PySCF, in a triple-zeta basis with diffuse functions (quadruple zeta for CCSD(T)), on ωB97X-D3(BJ) structures, with a shared spin–orbit shift and, unless the value is vertical, zero-point energy. A member may never have been made. Each ion has the lowest form that any start reached. Other isomers weren't searched for, and may lie lower. The check that follows covers only the members that are marked as within it. On 16 measured thresholds of dissociative ionisation (of halomethanes, three hydrides and three carbonyls), ωB97M-V is off by a mean of 0.25 eV (2.1%), which passes the limit of 3% that was set beforehand, as do its trends."], "members": [{"member": "e⁻ + SiH(NEt2) → SiH⁺ + NEt2 + 2 e⁻ (X = H)", "ωB97M-V": 11.78, "PBE0-D3(BJ)": 11.97, "r²SCAN-D4": 12.01, "B2GP-PLYP-D3(BJ)": 11.9, "CCSD(T)": 12.0}, {"member": "e⁻ + SiMe(NEt2) → SiMe⁺ + NEt2 + 2 e⁻ (X = Me)", "ωB97M-V": 10.8, "PBE0-D3(BJ)": 10.91, "r²SCAN-D4": 10.89, "B2GP-PLYP-D3(BJ)": 10.94, "CCSD(T)": 11.06}, {"member": "e⁻ + Si(NEt2)2 → Si(NEt2)⁺ + NEt2 + 2 e⁻ (X = NEt2, diethylamido)", "ωB97M-V": 9.42, "PBE0-D3(BJ)": 9.43, "r²SCAN-D4": 9.36, "B2GP-PLYP-D3(BJ)": 9.51}], "agreement": {"margin": 0.05, "all methods": {"on_each_member's_sign": {"agree": 3, "disagree": 0}, "on_each_pair's_order": {"agree": 3, "disagree": 0}}, "PBE0-D3(BJ) against ωB97M-V": {"on_each_member's_sign": {"agree": 3, "disagree": 0}, "on_each_pair's_order": {"agree": 3, "disagree": 0}, "mean_difference": 0.103, "mean_absolute_difference_as_percent_of_the_mean_size": 1.0, "mean_absolute_difference_in_changes_between_members_as_percent_of_their_mean_size": 7.6}, "r²SCAN-D4 against ωB97M-V": {"on_each_member's_sign": {"agree": 3, "disagree": 0}, "on_each_pair's_order": {"agree": 3, "disagree": 0}, "mean_difference": 0.0867, "mean_absolute_difference_as_percent_of_the_mean_size": 1.2, "mean_absolute_difference_in_changes_between_members_as_percent_of_their_mean_size": 12.3}, "B2GP-PLYP-D3(BJ) against ωB97M-V": {"on_each_member's_sign": {"agree": 3, "disagree": 0}, "on_each_pair's_order": {"agree": 3, "disagree": 0}, "mean_difference": 0.117, "mean_absolute_difference_as_percent_of_the_mean_size": 1.1, "mean_absolute_difference_in_changes_between_members_as_percent_of_their_mean_size": 2.1}, "CCSD(T) against ωB97M-V": {"on_each_member's_sign": {"agree": 2, "disagree": 0}, "on_each_pair's_order": {"agree": 1, "disagree": 0}, "mean_difference": 0.24, "mean_absolute_difference_as_percent_of_the_mean_size": 2.1, "mean_absolute_difference_in_changes_between_members_as_percent_of_their_mean_size": 4.1}}}, {"quantity": "the threshold at 0 K of dissociative attachment, with the electron on what remains, in eV", "methods_and_checks": ["A threshold is the least energy that an electron has to bring for the parts at rest, with no barrier or resonance calculated, and a negative one means that the step gives out energy. Single points in PySCF, in a triple-zeta basis with diffuse functions (quadruple zeta for CCSD(T)), on ωB97X-D3(BJ) structures, with a shared spin–orbit shift and, unless the value is vertical, zero-point energy. A member may never have been made. Each ion has the lowest form that any start reached. Other isomers weren't searched for, and may lie lower. Thresholds of attachment aren't checked against measurements."], "members": [{"member": "e⁻ + SiH(NEt2) → SiH⁻ + NEt2 (X = H)", "ωB97M-V": 2.92, "PBE0-D3(BJ)": 2.54, "r²SCAN-D4": 2.34, "B2GP-PLYP-D3(BJ)": 2.89, "CCSD(T)": 2.84}, {"member": "e⁻ + SiMe(NEt2) → SiMe⁻ + NEt2 (X = Me)", "ωB97M-V": 3.31, "PBE0-D3(BJ)": 2.92, "r²SCAN-D4": 2.72, "B2GP-PLYP-D3(BJ)": 3.24, "CCSD(T)": 3.21}, {"member": "e⁻ + Si(NEt2)2 → Si(NEt2)⁻ + NEt2 (X = NEt2, diethylamido)", "note": "The singlet of Si(NEt2)⁻ lies too close to its triplet to be sure of its spin.", "ωB97M-V": 3.47, "PBE0-D3(BJ)": 3.06, "r²SCAN-D4": 2.87, "B2GP-PLYP-D3(BJ)": 3.39}], "agreement": {"margin": 0.05, "all methods": {"on_each_member's_sign": {"agree": 3, "disagree": 0}, "on_each_pair's_order": {"agree": 3, "disagree": 0}}, "PBE0-D3(BJ) against ωB97M-V": {"on_each_member's_sign": {"agree": 3, "disagree": 0}, "on_each_pair's_order": {"agree": 3, "disagree": 0}, "mean_difference": -0.393, "mean_absolute_difference_as_percent_of_the_mean_size": 12.2, "mean_absolute_difference_in_changes_between_members_as_percent_of_their_mean_size": 5.5}, "r²SCAN-D4 against ωB97M-V": {"on_each_member's_sign": {"agree": 3, "disagree": 0}, "on_each_pair's_order": {"agree": 3, "disagree": 0}, "mean_difference": -0.59, "mean_absolute_difference_as_percent_of_the_mean_size": 18.2, "mean_absolute_difference_in_changes_between_members_as_percent_of_their_mean_size": 3.6}, "B2GP-PLYP-D3(BJ) against ωB97M-V": {"on_each_member's_sign": {"agree": 3, "disagree": 0}, "on_each_pair's_order": {"agree": 3, "disagree": 0}, "mean_difference": -0.06, "mean_absolute_difference_as_percent_of_the_mean_size": 1.9, "mean_absolute_difference_in_changes_between_members_as_percent_of_their_mean_size": 9.1}, "CCSD(T) against ωB97M-V": {"on_each_member's_sign": {"agree": 2, "disagree": 0}, "on_each_pair's_order": {"agree": 1, "disagree": 0}, "mean_difference": -0.09, "mean_absolute_difference_as_percent_of_the_mean_size": 2.9, "mean_absolute_difference_in_changes_between_members_as_percent_of_their_mean_size": 5.1}}}]}